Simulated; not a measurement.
{"formula": "MnPt2Au", "space_group": "P4/mmm", "property": "magnetocrystalline anisotropy and orbital moments", "method": {"name": "r²SCAN with spin–orbit coupling, in the projected form, by second variation, summed by tetrahedra", "program": "dft", "known_error": "On 20 ferromagnetic metals in our tests, given their measured structures and orders, it had the measured easy direction for 16 and the anisotropy constant within a factor of two for 10, but another order can reverse its sign. r²SCAN has no unique form for spins that can tilt. On 60 random magnets with small cells, in the DFT code but with smearing, older PAW data and coarser k-meshes, the spin–orbit part in its multicollinear form, which we trust less, differed from the projected form's by a median of 21%, and had the other sign for 6. In the projected form, second variation came within 10% of self-consistent runs for 56 of the 58 of those that had both."}, "notes": ["These values belong to the calculated collinear order, which may well not be the real one, and another order would have others.", "The anisotropy field is 2K/M, the magnetic hardness is √(K/μ₀M²), and the bound on the energy product is for a coercivity as large as that field.", "With so heavy an element, second variation can be a third off a self-consistent result.", "The anisotropy is for 0 K, and includes the dipolar energy. We haven't tested the orbital moments against measurements.", "The remaining notes are on the crystal's structure and ground state.", "r²SCAN can give a metal moments that are too large, or that the real one lacks, and can choose the wrong order."], "caution": "The crystal's structure or ground state is in some doubt; see the notes after the results.", "values": {"anisotropy_constant_MJ_per_m3": 4.22, "anisotropy_energy_meV_per_magnetic_atom": 1.6, "easy_axis": "c", "direction_is_clear_of_the_k_point_error": true, "anisotropy_field_T": 13, "magnetic_hardness_parameter": 2.71, "bound_on_the_energy_product_kJ_per_m3": 143, "spin_magnetisation_T": 0.85, "orbital_moments_μB": {"spins along c": {"Mn": 0.015, "Pt": 0.01, "Au": 0.017}, "spins along a": {"Mn": 0.018, "Pt": 0.012, "Au": 0.017}}}, "structure": {"cell": {"a": 3.978, "c": 3.934}, "sites": [["Mn", "1a", 0, 0, 0], ["Pt", "2e", 0, 0.5, 0.5], ["Au", "1c", 0.5, 0.5, 0]], "relaxed_in": "r²SCAN", "starting_structure": "a calculated one from the Alexandria database"}, "ground_state": {"method": "r²SCAN", "program": "dft", "energy_above_hull_meV_per_atom": 38, "magnetic_order": "ferromagnetic", "kind_of_order_is_decided_in_this_method": false}, "notes_on_the_results": {"notes": ["Spin–orbit coupling is added to the collinear state by second variation. In r²SCAN the spin moments within atomic spheres are Mn 4.20, Pt 0.14, Au 0.07 μB.", "The easy axis is c. Spins at right angles to it, along a, cost 1.64 meV per magnetic atom more, so K = 4.22 MJ/m³, to within about 0.19 from the k-points and how they are summed.", "In meV per magnetic atom, the energy along a less that along c is made of +1.55 from spin–orbit coupling in second variation with smearing, +0.08 from removing the smearing and +0.00 from the dipolar fields between the atoms (without a sample's shape). Half the change in each element's spin–orbit energy is Mn −0.33, Pt +1.81, Au +0.10. That splits what two elements cause together equally between them, and would add up to the first part if second order were exact.", "Orbital moments are means over a site's atoms, projected on orthogonalised (Löwdin) atomic orbitals, in second variation, and positive where parallel to the atom's spin.", "The dipolar part is summed over the spin density of the run without spin–orbit coupling. It leaves out each atom's field on itself, taking an atom to be all the points that lie nearest to it.", "In its projected form, r²SCAN sees the spin density only along the direction that is being tested, so a tilt of the spins away from that direction has no exchange field.", "The finest k-mesh has 5,488 points. The directions' energies are summed on it by tetrahedra, which have no smearing but converge more slowly with the k-mesh. The density, the spin and orbital moments and the elements' shares have a Gaussian smearing of 0.1 eV. The PAW data and the cutoff, of 627 eV, are the defaults of the DFT code.", "The remaining notes are on the crystal's structure and ground state.", "The magnetic order is undecided, since the lowest states are too close to rank with confidence."]}, "run_times": {"this_property": ["r²SCAN single point (4 atoms, 686 k-points, spin-polarised): 13 s on 4 vCPUs (Intel Xeon).", "NumPy and SciPy, dipolar sum over the spin density: 1 s on 4 vCPUs (Intel Xeon).", "r²SCAN single point with force-theorem magnetic anisotropy, continued from the converged state (4 atoms, 686 k-points, 5,488-point k-mesh for the non-self-consistent bands, spin-polarised): 88 s on 4 vCPUs (Intel Xeon).", "Together these used 6.8 vCPU-minutes."]}}